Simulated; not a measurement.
{"material": "Two layers of InSe, parallel, at +4% biaxial strain", "series": ["Two layers of InSe, parallel: the biaxial strain changes"], "method": "Plane-wave PAW DFT in VASP, with static nuclei and a dipole correction, for a free-standing stack. It's relaxed in r²SCAN+rVV10 at 380 eV and 9×9 k-points, and again in each of rev-vdW-DF2, optB86b-vdW and LDA, on that method's own lattice. The lattice is the lone layer's, with the stated strain (positive is tensile). HSE06-D3(BJ) gives single points on the r²SCAN+rVV10 structures, at 350 eV and 6×6 k-points. Levels are generalised Kohn–Sham ones, on the mesh and the lines of symmetry, or for HSE06 on its mesh and at the main method's edges and valleys. Spin–orbit coupling is left out unless it's named, and starts with spin were tried in r²SCAN+rVV10. Each layer's type of structure is assumed, and it may never have been made in that form. The whole upper layer is shifted along the cell's long diagonal, and at each shift only its mean place in the plane is held. Each stacking keeps its symmetry, which in the hollows is threefold. Barriers and stresses are read from a Fourier series through those energies and slopes. Real bilayers switch by moving their walls, so the barrier gives no coercive field. The FFT grids are set by hand, so that compared runs share them, and VASP warns wherever one is under its accurate size.", "definitions": "In the eclipsed stacking the facing anions lie over each other, and the hollow ones are a third and two thirds of the cell's long diagonal from it. A stacking's letters are its planes' sites from the bottom, with capitals for the anions and a space between layers. Two layers are parallel if the sites run the same way from the first plane of each to its second. The binding energy is against the layers alone on the same lattice, per area of one interface, and a spacing is between the facing planes of atoms. The potential's step is the electrostatic potential in the vacuum above less that below, and so is positive where the dipole points up. An electron's vacuum level is that much higher below than above. The polarisation is the dipole per area, which is ε₀ times the step. The moved electrons are those that cross the middle of a gap as the layers are put together.", "known_errors": ["Against measurements, r²SCAN+rVV10's mean absolute error, as a share of their mean, is 16% for the steps of BN's and four dichalcogenides' parallel stacks of 2 to 6 layers (chiefly Wang et al., arXiv:2108.07659, and Cao et al., arXiv:2407.20303; 14 values, mostly too low; 18% in changes between like cases, with 13 of 16 the right way; mark met); 2.8% for a BN bilayer's steps up to 1.7 GPa (arXiv:2609.30491; 5 values, mostly too high; 13% in changes between like cases, with 10 of 10 the right way; mark met); 6% for the splittings at K between the layers of WSe₂ (2 values; 36% in changes between like cases, with 1 of 1 the right way; mark met); 7% for bilayers' shear modes (10 values, mostly too low; 29% in changes between like cases, with 4 of 4 the right way; mark met); 6% for their breathing modes (7 values, mostly too low; 48% in changes between like cases, with 5 of 5 the right way; mark met); 51% for a shear wall's width in WS₂ (Weston et al., arXiv:1911.12664, who don't define it; 1 value, too high; mark missed); 0.3% for hexagonal layers' lattice constants, against their bulk crystals' (11 values, mostly too high; 2.2% in changes between like cases, with 53 of 53 the right way; mark met); 1.6% for the distances between layers' middles, against their bulk crystals' (13 values, mostly too high; 3.4% in changes between like cases, with 67 of 67 the right way; mark met). The marks are our own, and were set beforehand.", "Barriers and binding energies weren't checked against measurements. In an early sample of these bilayers, the bridge's energy differs from the RPA's by 6% (40 cases, and 30% at worst) in r²SCAN+rVV10, and by 77% (40 cases, mostly above, and 124% at worst) in HSE06-D3(BJ). Neither the RPA nor HSE06-D3(BJ) has its own spacings, on which that energy depends steeply.", "The LDA has no long-range dispersion. Its binding energies in an early sample of bilayers differ from r²SCAN+rVV10's by 34% (144 cases, mostly below, and 50% at worst).", "In an early sample, Quantum ESPRESSO differs from VASP by 7% (47 cases, mostly below, and at worst −9.9 against +1.9 mV) in the step, and 11% (56 cases, mostly below, and 18% at worst) in the bridge's energy. Each such percentage is the sum of the differences' sizes over the sum of the values'. A later case can differ by more than the sample's worst.", "A Janus layer's own step differs between the codes through Quantum ESPRESSO's potentials, which were made for PBE. In one MoSSe layer its step is 11% under VASP's with PseudoDojo's and 5% over with SG15's, while harder potentials move VASP's by under 2%.", "Band edges and gaps weren't checked against measurements. These methods' gaps, HSE06's included, are usually under a free layer's quasiparticle gap."], "layers_from_the_bottom": [{"layer": "InSe", "structure": "of GaSe's type", "r²SCAN+rVV10": {"own_lattice_constant_A": 4.005, "strain_percent": 4.0, "size_of_its_own_step_V": 0.0}}], "symmetry": "The two hollow stackings are each other's mirror images, with the same energy and opposite dipoles. So only the first is listed, and the bridge and the eclipsed stacking have no vertical dipole.", "lattice_constant_A": {"r²SCAN+rVV10": 4.165, "rev-vdW-DF2": 4.196, "optB86b-vdW": 4.183, "LDA": 4.109}, "binding_energy_in_the_lower_hollow_meV_per_A2": {"r²SCAN+rVV10": 14.91, "LDA": 11.66}, "stackings": {"first hollow": {"sites": "AbbA BccB", "spacing_A": {"r²SCAN+rVV10": 3.026, "rev-vdW-DF2": 2.911, "optB86b-vdW": 2.912, "LDA": 2.761}, "potential's_step_mV": {"r²SCAN+rVV10": 28.2, "rev-vdW-DF2": 23.2, "optB86b-vdW": 21.6, "LDA": 25.3, "HSE06-D3(BJ)": 31.2}, "upward_force_left_on_the_upper_layer_eV_per_A_per_cell": {"HSE06-D3(BJ)": -0.094}, "electrons_moved_up_1e12_per_cm2": {"r²SCAN+rVV10": [-0.18]}, "rise_of_the_mean_potential_at_the_atoms_between_the_layers_mV": {"r²SCAN+rVV10": 26.4, "rev-vdW-DF2": 20.7, "rev-vdW-DF2 with spin–orbit coupling": 20.0, "optB86b-vdW": 19.4, "LDA": 20.8, "HSE06": 29.7}, "shear_mode_of_rigid_layers_per_cm": {"r²SCAN+rVV10": 14.5, "optB86b-vdW": 14.7, "LDA": 16.4}, "breathing_mode_of_rigid_layers_per_cm": {"r²SCAN+rVV10": 23.7, "rev-vdW-DF2": 24.1, "optB86b-vdW": 24.2, "LDA": 26.5}, "gap_eV": {"r²SCAN+rVV10": 0.834, "optB86b-vdW": 0.444, "LDA": 0.441, "HSE06": 1.14}, "valence_and_conduction_edges_against_the_vacuum_above_eV": {"r²SCAN+rVV10": [-5.744, -4.909], "optB86b-vdW": [-5.663, -5.218], "LDA": [-5.629, -5.189], "HSE06": [-5.946, -4.806]}, "their_places": {"r²SCAN+rVV10": ["0.15 of the way from Γ to K, with 53% and 47% on the layers from the bottom", "Γ, with 46% and 54% on the layers from the bottom"], "rev-vdW-DF2 with spin–orbit coupling": ["0.20 of the way from Γ to K, with 52% and 48% on the layers from the bottom", "Γ, with 46% and 54% on the layers from the bottom"], "HSE06": ["0.15 of the way from Γ to K, with 53% and 47% on the layers from the bottom", "Γ, with 46% and 54% on the layers from the bottom"]}}, "bridge": {"sites": "midway between the hollows", "energy_over_the_first_hollow_meV_per_cell": {"r²SCAN+rVV10": 25.7, "LDA": 30.15, "HSE06-D3(BJ)": 38.04}, "spacing_A": {"r²SCAN+rVV10": 3.193, "LDA": 2.94}, "upward_force_left_on_the_upper_layer_eV_per_A_per_cell": {"HSE06-D3(BJ)": -0.091}}, "eclipsed": {"sites": "AbbA AbbA", "energy_over_the_first_hollow_meV_per_cell": {"r²SCAN+rVV10": 108.03, "LDA": 109.66, "HSE06-D3(BJ)": 166.34}, "spacing_A": {"r²SCAN+rVV10": 3.918, "rev-vdW-DF2": 3.791, "optB86b-vdW": 3.78, "LDA": 3.716}, "upward_force_left_on_the_upper_layer_eV_per_A_per_cell": {"HSE06-D3(BJ)": -0.076}}}, "sliding_between_the_hollows": {"change_in_the_step_from_the_first_to_the_second_mV": {"r²SCAN+rVV10": -56.4, "rev-vdW-DF2": -46.5, "optB86b-vdW": -43.2, "LDA": -50.7, "HSE06-D3(BJ)": -62.4}, "half_the_change_in_polarisation_pC_per_m": {"r²SCAN+rVV10": 0.25, "rev-vdW-DF2": 0.206, "optB86b-vdW": 0.191, "LDA": 0.224, "HSE06-D3(BJ)": 0.276}, "methods_agree_on_that_change's_sign": "yes", "barrier_from_the_lower_hollow_meV_per_cell": {"r²SCAN+rVV10": 25.7, "LDA": 30.15}, "barrier_from_the_lower_hollow_meV_per_A2": {"r²SCAN+rVV10": 1.71, "LDA": 2.062}, "largest_shear_stress_out_of_the_lower_hollow_MPa": {"r²SCAN+rVV10": 360.0, "LDA": 447.0}}, "lone_wall_between_opposite_domains": {"model": "These are worked out from each method's sliding curve and the layer's stiffness, by the continuum Frenkel–Kontorova model of two flat sheets that share the strain, and not from a cell with a wall in it. A shear wall runs along the slip, and a tensile one across it. The width is the slip over its steepest gradient.", "layer's_C11_and_C12_N_per_m": {"r²SCAN+rVV10": [46.3, 10.0], "rev-vdW-DF2": [39.4, 7.1], "optB86b-vdW": [40.0, 7.4], "LDA": [45.0, 8.9]}, "shear_wall's_energy_eV_per_nm": {"r²SCAN+rVV10": 0.706, "optB86b-vdW": 0.687, "LDA": 0.772}, "shear_wall's_width_nm": {"r²SCAN+rVV10": 3.09, "optB86b-vdW": 2.89, "LDA": 2.77}, "tensile_wall's_energy_eV_per_nm": {"r²SCAN+rVV10": 1.128, "optB86b-vdW": 1.076, "LDA": 1.219}, "tensile_wall's_width_nm": {"r²SCAN+rVV10": 4.94, "optB86b-vdW": 4.53, "LDA": 4.38}}, "r²SCAN+rVV10_along_the_long_diagonal": {"shift_from_the_eclipsed_stacking_A": [0.0, 1.202, 2.405, 3.006, 3.607], "energy_meV_per_cell": [108.03, 71.82, 0.0, 14.65, 25.7], "spacing_A": [3.918, 3.54, 3.026, 3.115, 3.193], "potential's_step_mV": [0.0, 4.9, 28.2, 18.4, 0.0]}, "r²SCAN+rVV10_structure_in_the_first_hollow": {"cell_A": [[3.6073, -2.0827, 0.0], [3.6073, 2.0827, 0.0], [0.0, 0.0, 28.0]], "fractional_positions": {"Se": "0.0000 0.0000 0.2612; 0.0000 0.0000 0.4460; 0.3333 0.3333 0.5540; 0.3333 0.3333 0.7388", "In": "0.3333 0.3333 0.3037; 0.3333 0.3333 0.4035; 0.6667 0.6667 0.5965; 0.6667 0.6667 0.6963"}}, "run_times": ["r²SCAN+rVV10 relaxation in VASP, 8 runs (4 to 8 atoms): 115 to 779 s each on 8 vCPUs (AMD EPYC, Intel Xeon).", "r²SCAN+rVV10 relaxation in VASP, 4 runs (8 atoms): 635 to 1,248 s each on 16 vCPUs (AMD EPYC).", "r²SCAN+rVV10 single point and bands in VASP (8 atoms): 289 s on 16 vCPUs (Intel Xeon).", "r²SCAN+rVV10 single points in VASP (8 atoms): 701 s on 8 vCPUs (Intel Xeon).", "rev-vdW-DF2 relaxation in VASP, 10 runs (4 to 8 atoms): 55 to 961 s each on 8 vCPUs (AMD EPYC, Intel Xeon).", "rev-vdW-DF2 single point and bands in VASP (8 atoms): 132 s on 16 vCPUs (AMD EPYC).", "rev-vdW-DF2 single point and bands with spin–orbit coupling in VASP (8 atoms): 458 s on 32 vCPUs (AMD EPYC).", "rev-vdW-DF2 single points in VASP (8 atoms): 402 s on 8 vCPUs (AMD EPYC).", "optB86b-vdW relaxation in VASP, 10 runs (4 to 8 atoms): 57 to 500 s each on 8 vCPUs (AMD EPYC).", "optB86b-vdW single point and bands in VASP (8 atoms): 136 s on 16 vCPUs (AMD EPYC).", "optB86b-vdW single points in VASP (8 atoms): 373 s on 8 vCPUs (AMD EPYC).", "LDA relaxation in VASP, 10 runs (4 to 8 atoms): 29 to 653 s each on 8 vCPUs (AMD EPYC, Intel Xeon).", "LDA single point and bands in VASP (8 atoms): 100 s on 16 vCPUs (AMD EPYC).", "LDA single points in VASP (8 atoms): 203 s on 8 vCPUs (AMD EPYC).", "HSE06-D3(BJ) single point in VASP, 3 runs (8 atoms): 609 to 950 s each on 32 vCPUs (AMD EPYC, Intel Xeon).", "r²SCAN+rVV10 single points with spin in VASP (8 atoms): 874 s on 8 vCPUs (Intel Xeon).", "r²SCAN+rVV10 single points of the layers, together and alone, in VASP (8 atoms): 344 s on 8 vCPUs (AMD EPYC)."]}